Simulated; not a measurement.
{"material": "amorphous SiO₂", "defect": "Tl in place of Si", "method": "These results are calculated by density functional theory, in the hybrid HSE06 unless a key names another functional. The film is modelled by 6 periodic cells, with no surface, which were chosen from 12 for a low energy, a wide gap and few dangling bonds. First the learned potential PET-MAD-S 1.6 quenched them from the melt at about 80 K/ps, with springs to keep hot anions from pairing. r²SCAN then aged each by keeping whichever of over 100 local disturbances lowered it, and r²SCAN+rVV10 relaxed it to zero stress. Plain r²SCAN then relaxed its atoms once more. Each site is a random Si atom of a cell. The film only relaxes about the defect, and isn't melted or annealed with it, so an impurity that was there during growth may be bonded otherwise. Our plane-wave PAW DFT code relaxed each charge at fixed volume and spin, first in r²SCAN (500 eV) from distorted starts and from the neighbouring charges' structures, and then in HSE06 (450 eV) from the best of those, at the k-point (¼, ¼, ¼), with Γ too for the band edges. Spin–orbit coupling and zero-point motion are left out. Charged cells have Kumagai and Oba's correction, and vertical levels that of Gake et al., both in our own code, with the film's dielectric constants from perturbation theory in r²SCAN, at Γ in one to three of its cells.", "known_error": "In our tests, mostly on vacancies, H and main-group guests in oxides and nitrides, a site's thermodynamic level in HSE06 moved by 0.05 eV in VASP at the same structures (root mean square), by 0.2 in a cell four times as large, and by 0.2 with 60% more starts, which moved a mean of six sites by 0.1. Most hardly moved, and a few by 1 eV or more. Those starts moved HSE06's vertical levels by 0.4 eV, and formation energies in both HSE06 and r²SCAN by 0.2, apart from two sites in Si₃N₄. Where we compared them, HSE06's gaps of such cells lay from about 1.5 eV under measured ones (SiO₂ and AlN) to about 1 over (Nb₂O₅), so whether a level near an edge is in a real film's gap isn't settled.", "check_against_measurements": "In HSE06, eleven vertical levels in amorphous oxides were 0.9 eV from measured absorption, photoemission and detrapping energies (root mean square), which misses our bar of 0.6, though an absorption also has the attraction that these leave out. The error in a change was 1.2 eV, against 2.1 for predicting none. HSE06's thermodynamic levels in two silicate glasses failed against redox potentials in melts: under 80% of pairs were in order, and changes were worse than predicting none. A melt compensates each charge and these cells don't, and the errors follow the defect's charge, by about 1 eV for each unit.", "warnings": ["Some of these results are doubtful; see the notes after them."], "definitions": "A level is the Fermi level at which two relaxed charges are equal in energy, whatever barrier lies between them. A vertical level keeps the atoms of its first charge, and has no attraction between electron and hole. Each method's edges are its own highest filled and lowest empty levels of the same cell with nothing added. They can be tail states, and they and the film's own traps can lie on the miscoordinated atoms that a fast quench leaves. U is the level at which a charge gains an electron less that at which it loses one. It is given only at sites where every carrier is on or beside the defect, and the spin on the Tl changes in both steps with no bond between anions made or broken, so its mean needn't be the difference of the mean levels. A carrier counts as spread if under about half of it lies in a sphere of 15 atoms' volume. So small a cell can't hold a shallow, hydrogen-like state. A state with no unpaired electron is spin-restricted. Each method has its own state of each charge, which is the lowest that it found, except that one with a spread carrier has to be 0.7 eV lower to count, and one with a carrier trapped elsewhere 0.5 eV. Charges that weren't tried can be lower, as the film itself can trap further carriers. A bond is any contact within 0.45 Å of the covalent radii's sum that no third atom bridges at over 80°. Formation energies have the Fermi level at the method's own valence edge, and exchange atoms with hcp Tl and Si. They leave out what the glass itself gained, where undoing the defect shows a gain. If the Tl held all the change, its formal valence would be the charge plus 4. An atom's spin or share is that in its Voronoi cell.", "charges_tried": ["0", "−1", "−2"], "charges_left_out_as_too_large_for_the_cell": ["−3"], "site": "2 of 6", "place_angstrom": [5.82, 8.86, 7.63], "bonds_of_the_Si_that_was_there_in_r2scan": "O at 1.62, O at 1.63, O at 1.63, O at 1.64 Å", "the_host_cells_atoms_by_number_of_bonds_in_r2scan": {"O": {"2": 72}, "Si": {"4": 36}}, "structure_before_relaxing_made_from_the_r2scan_host": {"lattice_angstrom": [[11.727, 0.015, -0.007], [0.015, 11.403, 0.171], [-0.007, 0.171, 11.573]], "positions_angstrom": {"O1": [3.82, 2.45, 1.67], "O2": [4.86, 1.62, 11.24], "O3": [5.85, 9.45, 1.54], "O4": [7.17, 10.68, 3.38], "O5": [0.85, 3.22, 7.81], "O6": [8.36, 8.76, 2.03], "O7": [6.43, 3.31, 5.99], "O8": [9.11, 4.17, 11.43], "O9": [11.18, 3.27, 10.03], "O10": [3.22, 9.47, 1.35], "O11": [8.32, 3.77, 4.19], "O12": [1.16, 5.36, 11.24], "O13": [7.91, 1.78, 7.53], "O14": [8.79, 6.46, 0.84], "O15": [11.63, 5.28, 2.88], "O16": [5.78, 6.83, 11.23], "O17": [3.09, 5.37, 9.44], "O18": [7.32, 2.04, 10.7], "O19": [3.64, 5.29, 0.4], "O20": [8.17, 5.28, 6.36], "O21": [9.35, 11.15, 6.89], "O22": [2.46, 0.52, 0.26], "O23": [4.16, 6.84, 4.23], "O24": [1.59, 3.27, 2.78], "O25": [9.71, 1.6, 11.51], "O26": [4.35, 0.02, 2.32], "O27": [10.11, 4.2, 7.78], "O28": [1.82, 3.36, 5.32], "O29": [9.74, 2.1, 5.67], "O30": [3.39, 2.97, 7.4], "O31": [10.5, 1.63, 8.13], "O32": [2.71, 7.66, 7.98], "O33": [7.91, 6.12, 9.99], "O34": [2.26, 5.29, 6.94], "O35": [10.15, 9.5, 11.03], "O36": [11.37, 3.28, 1.02], "O37": [10.45, 6.17, 10.46], "O38": [9.48, 6.71, 3.33], "O39": [6.07, 1.78, 3.05], "O40": [0.41, 8.67, 6.94], "O41": [2.91, 10.07, 10.35], "O42": [8.49, 11.21, 10.05], "O43": [2.39, 10.21, 7.74], "O44": [5.48, 5.63, 2.1], "O45": [10.49, 5.0, 5.21], "O46": [3.56, 0.79, 8.89], "O47": [9.61, 8.83, 5.98], "O48": [8.69, 1.38, 3.32], "O49": [3.83, 4.37, 3.79], "O50": [10.86, 8.05, 1.54], "O51": [5.88, 4.16, 11.47], "O52": [2.65, 8.63, 5.55], "O53": [0.72, 6.24, 8.84], "O54": [0.58, 7.9, 10.9], "O55": [0.8, 9.96, 0.5], "O56": [4.88, 9.89, 8.46], "O57": [7.2, 9.56, 7.13], "O58": [11.51, 7.32, 4.8], "O59": [6.25, 5.4, 4.52], "O60": [7.83, 11.16, 0.94], "O61": [7.63, 8.71, 10.56], "O62": [7.03, 0.81, 5.27], "O63": [10.34, 6.71, 7.13], "O64": [10.8, 2.86, 3.47], "O65": [5.33, 1.24, 7.14], "O66": [3.54, 1.84, 4.09], "O67": [5.32, 2.93, 9.14], "O68": [4.46, 9.29, 3.81], "O69": [5.12, 8.33, 6.26], "O70": [9.31, 9.15, 8.58], "O71": [6.15, 7.63, 8.66], "O72": [2.7, 3.19, 10.94], "Si73": [8.33, 0.85, 11.11], "Si74": [0.28, 6.41, 10.38], "Si75": [0.06, 3.68, 2.53], "Si76": [5.88, 2.74, 10.65], "Si77": [4.47, 9.85, 2.3], "Si78": [10.8, 6.07, 4.03], "Si79": [11.47, 8.79, 0.22], "Si80": [9.37, 1.3, 7.03], "Si81": [6.67, 1.8, 6.49], "Si82": [3.46, 10.57, 8.91], "Si83": [10.33, 3.1, 11.4], "Si84": [8.88, 9.63, 10.06], "Si85": [6.84, 7.34, 10.1], "Si86": [11.11, 3.1, 8.43], "Si87": [3.4, 1.83, 0.23], "Si88": [8.82, 9.66, 7.13], "Si89": [2.02, 8.8, 7.04], "Si90": [7.33, 9.98, 1.93], "Si91": [4.92, 5.55, 3.63], "Si92": [2.36, 10.31, 0.25], "Si93": [4.12, 8.26, 4.99], "Si94": [10.93, 7.91, 6.2], "Si95": [4.49, 1.52, 2.82], "Si96": [7.23, 0.81, 3.68], "Si97": [7.3, 4.45, 5.26], "Si98": [9.41, 2.56, 4.17], "Si99": [9.04, 5.75, 11.09], "Si100": [2.69, 3.24, 3.97], "Si101": [2.24, 6.15, 8.3], "Si102": [2.64, 4.81, 10.9], "Si103": [4.38, 2.0, 8.19], "Si104": [9.36, 7.51, 1.93], "Si105": [5.25, 5.38, 0.51], "Si106": [9.77, 5.28, 6.65], "Si107": [2.07, 3.68, 6.87], "Tl108": [5.82, 8.86, 7.63]}}, "gap_in_hse06_ev": 7.51, "gap_in_r2scan_ev": 6.36, "levels": [{"charges": "0/−1", "above_valence_edge_in_hse06_ev": 2.0, "below_conduction_edge_in_hse06_ev": 5.51, "above_valence_edge_in_r2scan_ev": 1.18, "notes_on_hse06": ["Here the spin changes on the atoms beside the Tl, and hardly on the Tl itself."]}, {"charges": "−1/−2", "above_valence_edge_in_hse06_ev": 6.68, "below_conduction_edge_in_hse06_ev": 0.83, "above_valence_edge_in_r2scan_ev": 5.61}], "vertical_levels": [{"from_charge": "0", "to_charge": "−1", "above_valence_edge_in_hse06_ev": 3.86, "below_conduction_edge_in_hse06_ev": 3.65}, {"from_charge": "−1", "to_charge": "0", "above_valence_edge_in_hse06_ev": 0.85, "below_conduction_edge_in_hse06_ev": 6.66}, {"from_charge": "−1", "to_charge": "−2", "above_valence_edge_in_hse06_ev": 8.13, "below_conduction_edge_in_hse06_ev": -0.62, "notes_on_hse06": ["Here it lies within the conduction band."]}, {"from_charge": "−2", "to_charge": "−1", "above_valence_edge_in_hse06_ev": 5.09, "below_conduction_edge_in_hse06_ev": 2.43}], "states_in_hse06": [{"charge": "0", "unpaired_electrons": 1, "carriers": "on or beside the defect", "lowest_of_the_charges_tried_at_fermi_levels": "below 2.00 eV", "formation_energy_in_r2scan_ev": 9.01, "bonds_of_the_added_Tl": "O at 2.05, O at 2.06, O at 2.08, O at 2.42 Å", "atoms_with_most_spin": [{"atom": "O57", "spin": 0.86, "from_the_added_atom_angstrom": 2.4, "bonds": "Si at 1.65, Tl at 2.42 Å"}, {"atom": "O70", "spin": 0.12, "from_the_added_atom_angstrom": 4.0, "bonds": "Si at 1.61, Si at 1.63 Å"}], "other_minima": [{"uncorrected_energy_over_this_in_hse06_ev": 0.07, "unpaired_electrons": 1}, {"uncorrected_energy_over_this_in_hse06_ev": 0.16, "unpaired_electrons": 1}], "unpaired_electrons_tried_in_either_method": [1], "starts": {"HSE06": 4, "r²SCAN": 9}, "largest_force_ev_per_angstrom": 0.019, "relaxed_positions_of_atoms_that_moved_over_0.15_angstrom": {"O1": [3.58, 2.35, 1.75], "O3": [5.7, 9.78, 1.25], "O4": [6.98, 10.63, 3.36], "O5": [1.02, 3.24, 8.02], "O6": [7.93, 8.59, 2.06], "O7": [6.63, 3.23, 6.1], "O8": [9.24, 4.19, 11.55], "O10": [3.1, 9.65, 0.82], "O11": [8.19, 3.9, 4.09], "O13": [8.02, 1.52, 7.52], "O14": [9.0, 6.52, 0.84], "O15": [11.47, 5.27, 2.69], "O16": [6.06, 6.75, 11.52], "O17": [3.19, 5.62, 9.44], "O18": [7.28, 1.94, 10.85], "O19": [3.76, 5.4, 0.41], "O21": [9.71, 11.2, 6.59], "O22": [2.23, 0.73, 0.12], "O23": [3.92, 6.62, 4.3], "O24": [1.43, 3.3, 2.99], "O26": [3.94, -0.14, 2.47], "O27": [10.28, 4.22, 7.69], "O28": [1.78, 3.44, 5.51], "O29": [9.58, 2.24, 5.56], "O30": [3.57, 3.29, 7.43], "O31": [10.65, 1.66, 7.91], "O32": [2.91, 7.81, 7.71], "O33": [8.05, 6.05, 10.06], "O34": [2.07, 5.45, 7.09], "O35": [10.17, 9.33, 10.81], "O36": [11.54, 3.17, 0.94], "O37": [10.59, 6.13, 10.42], "O39": [5.74, 1.61, 3.15], "O40": [0.54, 8.66, 6.78], "O41": [2.18, 10.41, 10.02], "O43": [2.46, 10.38, 7.43], "O44": [5.48, 5.46, 2.29], "O46": [3.34, 1.04, 8.78], "O47": [9.82, 8.82, 5.81], "O48": [8.38, 1.44, 3.3], "O49": [3.82, 4.16, 3.91], "O50": [10.54, 8.52, 1.73], "O51": [5.89, 4.07, 11.65], "O52": [2.66, 8.77, 5.28], "O53": [0.93, 6.86, 9.06], "O54": [0.53, 7.89, 11.47], "O55": [0.52, 10.21, 0.53], "O56": [4.64, 10.11, 8.92], "O57": [7.46, 9.71, 6.91], "O58": [11.63, 7.24, 4.64], "O59": [6.1, 5.37, 4.78], "O60": [8.0, 11.06, 1.01], "O61": [7.63, 8.65, 10.41], "O62": [6.9, 0.69, 5.32], "O63": [10.5, 6.7, 7.01], "O64": [10.54, 2.86, 3.24], "O66": [3.23, 1.7, 4.18], "O68": [4.17, 8.77, 3.09], "O69": [5.27, 8.58, 5.54], "O70": [9.24, 9.28, 8.41], "O71": [6.01, 7.2, 8.86], "O72": [2.84, 3.36, 10.89], "Si74": [0.38, 6.58, 10.55], "Si76": [5.86, 2.68, 10.8], "Si77": [4.24, 9.85, 1.93], "Si79": [11.3, 8.93, 0.36], "Si80": [9.49, 1.32, 6.87], "Si82": [3.21, 10.82, 8.83], "Si85": [6.89, 7.19, 10.19], "Si88": [9.11, 9.76, 6.88], "Si89": [2.12, 8.94, 6.78], "Si90": [7.17, 9.99, 1.89], "Si91": [4.83, 5.41, 3.78], "Si92": [2.02, 10.55, 0.02], "Si93": [4.03, 8.21, 4.59], "Si94": [11.1, 7.86, 6.04], "Si95": [4.16, 1.37, 2.9], "Si96": [6.99, 0.75, 3.72], "Si98": [9.19, 2.63, 4.04], "Si99": [9.21, 5.75, 11.13], "Si100": [2.56, 3.18, 4.13], "Si101": [2.31, 6.43, 8.35], "Si102": [2.78, 4.97, 10.88], "Si103": [4.38, 2.15, 8.23], "Si104": [9.21, 7.62, 2.0], "Si105": [5.35, 5.32, 0.68], "Si107": [2.12, 3.83, 7.02], "Tl108": [5.37, 8.68, 7.59]}}, {"charge": "−1", "unpaired_electrons": 0, "lowest_of_the_charges_tried_at_fermi_levels": "above 2.00 eV and below 6.68 eV", "formation_energy_in_r2scan_ev": 10.19, "correction_included_in_hse06_ev": 0.3, "bonds_of_the_added_Tl": "O at 2.09, O at 2.10, O at 2.11, O at 2.11 Å", "unpaired_electrons_tried_in_either_method": [0], "starts": {"HSE06": 1, "r²SCAN": 8}, "largest_force_ev_per_angstrom": 0.014, "relaxed_positions_of_atoms_that_moved_over_0.15_angstrom": {"O1": [3.55, 2.34, 1.73], "O3": [5.73, 9.72, 1.29], "O4": [6.99, 10.66, 3.37], "O5": [0.98, 3.24, 8.0], "O6": [7.99, 8.61, 2.09], "O7": [6.6, 3.3, 6.23], "O8": [9.23, 4.2, 11.56], "O10": [3.14, 9.64, 0.78], "O11": [8.17, 3.85, 4.19], "O13": [8.01, 1.53, 7.53], "O14": [9.0, 6.52, 0.86], "O15": [11.49, 5.28, 2.75], "O16": [6.06, 6.73, 11.52], "O17": [3.19, 5.61, 9.43], "O18": [7.28, 1.92, 10.84], "O19": [3.77, 5.37, 0.41], "O21": [9.7, 11.13, 6.69], "O22": [2.23, 0.71, 0.09], "O23": [3.88, 6.59, 4.25], "O24": [1.43, 3.29, 3.0], "O26": [3.96, -0.15, 2.44], "O28": [1.8, 3.41, 5.51], "O29": [9.62, 2.15, 5.57], "O30": [3.55, 3.26, 7.45], "O31": [10.63, 1.65, 7.95], "O32": [2.9, 7.8, 7.72], "O33": [8.05, 6.06, 10.06], "O34": [2.08, 5.43, 7.09], "O35": [10.13, 9.33, 10.95], "O36": [11.52, 3.2, 0.97], "O37": [10.6, 6.12, 10.44], "O39": [5.75, 1.63, 3.06], "O40": [0.53, 8.68, 6.81], "O41": [2.17, 10.38, 10.0], "O43": [2.47, 10.37, 7.4], "O44": [5.49, 5.43, 2.28], "O46": [3.33, 1.01, 8.79], "O47": [9.74, 8.78, 5.9], "O48": [8.4, 1.46, 3.26], "O49": [3.85, 4.12, 3.9], "O50": [10.61, 8.45, 1.8], "O51": [5.9, 4.05, 11.64], "O52": [2.61, 8.73, 5.26], "O53": [0.93, 6.82, 9.06], "O54": [0.54, 7.87, 11.46], "O55": [0.56, 10.17, 0.57], "O56": [4.64, 10.08, 8.91], "O57": [7.41, 9.81, 6.87], "O59": [6.1, 5.36, 4.77], "O60": [7.98, 11.07, 1.02], "O63": [10.53, 6.67, 7.07], "O64": [10.54, 2.89, 3.28], "O66": [3.25, 1.68, 4.15], "O68": [4.09, 8.75, 3.09], "O69": [5.22, 8.51, 5.53], "O71": [5.99, 7.24, 8.86], "O72": [2.84, 3.34, 10.87], "Si74": [0.39, 6.56, 10.55], "Si76": [5.87, 2.66, 10.79], "Si77": [4.25, 9.82, 1.93], "Si79": [11.33, 8.9, 0.42], "Si80": [9.48, 1.25, 6.9], "Si82": [3.22, 10.78, 8.81], "Si85": [6.88, 7.21, 10.17], "Si88": [8.97, 9.71, 6.98], "Si89": [2.12, 8.92, 6.78], "Si91": [4.83, 5.39, 3.77], "Si92": [2.04, 10.52, 0.0], "Si93": [4.0, 8.17, 4.59], "Si94": [11.05, 7.88, 6.12], "Si95": [4.17, 1.36, 2.86], "Si96": [7.0, 0.79, 3.68], "Si98": [9.2, 2.6, 4.08], "Si99": [9.2, 5.76, 11.13], "Si100": [2.57, 3.16, 4.13], "Si101": [2.32, 6.43, 8.34], "Si102": [2.78, 4.96, 10.87], "Si104": [9.24, 7.6, 2.03], "Si105": [5.36, 5.31, 0.67], "Si107": [2.11, 3.82, 7.02], "Tl108": [5.67, 8.85, 7.54]}}, {"charge": "−2", "unpaired_electrons": 1, "carriers": "on or beside the defect", "lowest_of_the_charges_tried_at_fermi_levels": "above 6.68 eV", "formation_energy_in_r2scan_ev": 15.81, "correction_included_in_hse06_ev": 1.46, "bonds_of_the_added_Tl": "O at 2.22, O at 2.31, O at 2.34, O at 2.38 Å", "atoms_with_most_spin": [{"atom": "Tl108", "spin": 0.43}, {"atom": "O69", "spin": 0.16, "from_the_added_atom_angstrom": 2.4, "bonds": "Si at 1.56, Tl at 2.38 Å"}, {"atom": "O56", "spin": 0.12, "from_the_added_atom_angstrom": 2.3, "bonds": "Si at 1.56, Tl at 2.34 Å"}, {"atom": "O71", "spin": 0.11, "from_the_added_atom_angstrom": 2.3, "bonds": "Si at 1.55, Tl at 2.31 Å"}], "unpaired_electrons_tried_in_either_method": [1], "starts": {"HSE06": 1, "r²SCAN": 11}, "largest_force_ev_per_angstrom": 0.027, "relaxed_positions_of_atoms_that_moved_over_0.15_angstrom": {"O1": [3.51, 2.29, 1.71], "O2": [4.75, 1.57, 11.33], "O3": [5.68, 9.64, 1.37], "O5": [1.02, 3.28, 8.03], "O6": [7.99, 8.59, 2.09], "O7": [6.67, 3.32, 6.3], "O8": [9.23, 4.16, 11.59], "O10": [3.18, 9.76, 0.56], "O11": [8.17, 3.87, 4.2], "O12": [1.32, 5.42, 11.27], "O13": [8.07, 1.49, 7.5], "O14": [9.01, 6.49, 0.87], "O15": [11.5, 5.28, 2.72], "O16": [6.14, 6.69, 11.54], "O17": [3.18, 5.62, 9.42], "O18": [7.27, 1.88, 10.81], "O19": [3.82, 5.38, 0.4], "O20": [8.29, 5.38, 6.36], "O21": [9.83, 11.12, 6.68], "O22": [2.15, 0.77, 0.02], "O23": [3.9, 6.58, 4.19], "O24": [1.42, 3.29, 3.01], "O26": [3.9, -0.21, 2.43], "O27": [10.26, 4.22, 7.7], "O28": [1.8, 3.39, 5.52], "O29": [9.63, 2.13, 5.52], "O30": [3.59, 3.31, 7.42], "O31": [10.68, 1.68, 7.9], "O32": [2.84, 7.82, 7.74], "O33": [8.09, 6.0, 10.06], "O34": [2.09, 5.45, 7.07], "O35": [10.15, 9.31, 10.89], "O36": [11.53, 3.15, 0.95], "O37": [10.62, 6.07, 10.49], "O39": [5.71, 1.57, 3.01], "O40": [0.55, 8.72, 6.76], "O41": [2.01, 10.49, 9.88], "O43": [2.5, 10.4, 7.33], "O44": [5.52, 5.37, 2.29], "O46": [3.28, 1.07, 8.71], "O47": [9.77, 8.78, 5.84], "O48": [8.38, 1.5, 3.21], "O49": [3.85, 4.1, 3.91], "O50": [10.6, 8.46, 1.76], "O51": [5.91, 4.01, 11.65], "O52": [2.64, 8.68, 5.24], "O53": [0.9, 6.77, 9.07], "O54": [0.55, 7.88, 11.45], "O55": [0.54, 10.19, 0.54], "O56": [4.59, 10.14, 8.99], "O57": [7.47, 9.93, 6.79], "O58": [11.62, 7.26, 4.66], "O59": [6.09, 5.34, 4.8], "O60": [7.91, 11.02, 0.98], "O61": [7.67, 8.59, 10.4], "O62": [6.89, 0.92, 5.23], "O63": [10.58, 6.7, 7.04], "O64": [10.52, 2.9, 3.25], "O66": [3.23, 1.65, 4.14], "O68": [3.67, 8.64, 2.83], "O69": [5.3, 8.74, 4.99], "O70": [9.39, 9.21, 8.43], "O71": [6.0, 7.13, 8.85], "O72": [2.86, 3.37, 10.86], "Si74": [0.4, 6.55, 10.57], "Si76": [5.85, 2.63, 10.78], "Si77": [4.14, 9.78, 1.84], "Si79": [11.32, 8.91, 0.38], "Si80": [9.54, 1.23, 6.86], "Si82": [3.2, 10.82, 8.77], "Si84": [8.88, 9.54, 9.92], "Si85": [6.89, 7.14, 10.13], "Si87": [3.27, 1.9, 0.17], "Si88": [9.0, 9.74, 6.92], "Si89": [2.15, 8.94, 6.74], "Si90": [7.15, 9.95, 1.93], "Si91": [4.84, 5.37, 3.77], "Si92": [1.98, 10.59, -0.12], "Si93": [3.96, 8.21, 4.38], "Si94": [11.09, 7.91, 6.07], "Si95": [4.13, 1.3, 2.84], "Si96": [6.99, 0.79, 3.65], "Si97": [7.3, 4.51, 5.41], "Si98": [9.19, 2.61, 4.06], "Si99": [9.21, 5.72, 11.16], "Si100": [2.58, 3.15, 4.13], "Si101": [2.3, 6.44, 8.33], "Si102": [2.81, 4.98, 10.87], "Si104": [9.24, 7.6, 2.02], "Si105": [5.4, 5.29, 0.67], "Si107": [2.14, 3.84, 7.02], "Tl108": [5.62, 8.84, 7.35]}}], "notes_on_the_results": {"warnings": ["HSE06 often shares a hole between two O in silica, as at five of our six sites of Al there, where spin resonance finds it on one."]}}